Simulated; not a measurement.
{"formula": "CoCl2", "space_group": "R-3m", "property": "a calculation that gave no result", "of": "the formation energy and the cohesive energy", "method": {"name": "the RPA on formation and cohesion, starting from the crystal as relaxed in r²SCAN+U+rVV10 (U = 2.3 eV on Co)", "program": "VASP 6.6.1", "in_general": "Exact exchange plus correlation in the random-phase approximation (RPA), on r²SCAN's orbitals, for the relaxed crystal, its elements and most free atoms, without vibrations. It takes metals and magnets. In our tests it missed 41 measured formation enthalpies by 0.05 eV per atom on average, and r²SCAN by 0.07. Twelve light insulators' cohesive energies were 0.1 to 0.4 eV per atom below the measurements in Goldzak et al. (2022). VASP gives the exchange and correlation energies. In a second check, our DFT code repeats them for the crystal and most elements, but no free atom. Our own scripts combine and extrapolate runs with several cutoffs, k-meshes, boxes and frozen cores."}, "notes": ["Its times may leave out other runs that it had begun."], "structure": {"cell": {"a": 3.555, "c": 17.177}, "sites": [["Co", "3a", 0, 0, 0], ["Cl", "6c", 0, 0, 0.2559]], "relaxed_in": "r²SCAN+U+rVV10 (U = 2.3 eV on Co)", "starting_structure": "a measured one from the Crystallography Open Database"}, "notes_on_the_results": {"notes": ["Started afresh, as the RPA's runs are, r²SCAN didn't reach the state that it was relaxed in. It changed one Co atom's moment from 2.7 to 2.6 μB and the gap from 3.2 to 0.0 eV."]}, "run_times": {"this_calculation": ["Choice of k-meshes: 1 s on 4 vCPUs (AMD EPYC).", "VASP, r²SCAN ground state (6 atoms, 3×3×3 k-mesh, spin-polarised): 54 s on 16 vCPUs (Intel Xeon).", "Together these used 14 vCPU-minutes."]}}